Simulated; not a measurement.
{"formula": "CuInF5", "space_group": "C2/c", "property": "a calculation that gave no result", "of": {"calculation": "magnetocrystalline anisotropy", "settings": {"functional": "r2SCAN", "self-consistent": false}}, "method": {"name": "magnetocrystalline anisotropy, for the crystal as relaxed in r²SCAN+U (U = 3 eV on Cu)", "program": "dft"}, "notes": ["The remaining notes are on the crystal's structure and ground state.", "In our tests on five chlorides and bromides, the gap in r²SCAN with a U was up to 1.5 eV too narrow. We have tested no fluoride, whose gap may be several eV too narrow.", "r²SCAN+U can choose the wrong magnetic order, or give one to a crystal that really has none."], "structure": {"cell": {"a": 8.38, "b": 6.92, "c": 6.944, "beta": 111.92}, "sites": [["Cu", "4a", 0, 0, 0], ["In", "4e", 0, 0.4434, 0.25], ["F", "4e", 0, 0.1229, 0.25], ["F", "8f", 0.0203, 0.3274, 0.9631], ["F", "8f", 0.2364, 0.0544, 0.6344]], "relaxed_in": "r²SCAN+U (U = 3 eV on Cu)", "starting_structure": "a calculated one from the Alexandria database"}, "ground_state": {"method": "r²SCAN+U", "program": "dft", "energy_above_hull_meV_per_atom": 30, "magnetic_order": "antiferromagnetic"}, "notes_on_the_results": {"notes": ["The anisotropy is not settled, since second variation couldn't be solved, and self-consistent runs alone aren't made for an order of so low a symmetry. The finest k-mesh has 48 points, with a smearing of 0.05 eV."]}, "run_times": {"this_calculation": ["r²SCAN single point with force-theorem magnetic anisotropy, stopped by an error (14 atoms, 48 k-points, spin-polarised): 22 s on 16 vCPUs (AMD EPYC).", "r²SCAN single point (14 atoms, 48 k-points, spin-polarised): 35 s on 4 vCPUs (AMD EPYC).", "pymatgen, Ewald sums of magnetic dipoles: 2 s on 4 vCPUs (AMD EPYC).", "Together these used 8.3 vCPU-minutes."]}}